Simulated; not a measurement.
{"formula": "Pr2O2BrCl", "space_group": "P4mm", "property": "refractive index and optical absorption", "method": {"name": "r²SCAN by independent particles, moved to HSE06's gap, without excitons, local fields, phonons or spin–orbit coupling", "program": "our DFT code", "known_error": "We have no test with 4f electrons held in the core, and in our tests on 54 other crystals with direct gaps over 1.2 eV, it missed the refractive index measured below the gap by 3% on average."}, "notes": ["The 4f electrons of Pr are held in the core, so every transition from or to them is missing, and the real crystal can absorb light below these onsets.", "The remaining notes are on the crystal's structure and ground state.", "Pr is calculated as trivalent, with its 4f electrons held in the core, so their moment and levels are left out. Its PAW file is pslibrary's, regenerated with an added f projector that was set by agreement with VASP.", "Pr's filled 4f level can really lie above the anions' bands, and narrow the gap greatly.", "The gap in r²SCAN is usually too narrow, unless a real 4f level lies inside it."], "values": {"refractive_index_at_long_wavelengths": 2.02, "electronic_permittivity": 4.09, "refractive_index_at_589_nm": 2.06, "refractive_index_at_589_nm_by_polarisation": {"across c": 2.08, "along c": 2.03}, "birefringence_at_long_wavelengths": 0.045, "birefringence_at_589_nm": 0.047, "abbe_number": 38, "onset_of_direct_absorption_at_1_per_μm_eV": 6.44, "onset_above_band_gap_eV": 0.63, "onset_of_direct_absorption_at_10_per_μm_eV": 6.59, "direct_absorption_at_589_nm_per_μm": 0, "efficiency_of_an_ideal_solar_cell_0.5_μm_thick_by_direct_absorption_percent": 0.0}, "structure": {"cell": {"a": 4.097, "c": 7.207}, "sites": [["Pr", "1a", 0, 0, 0], ["Pr", "1b", 0.5, 0.5, 0.332], ["O", "2c", 0.5, 0, 0.1681], ["Br", "1a", 0, 0, 0.5444], ["Cl", "1b", 0.5, 0.5, 0.8146]], "relaxed_in": "r²SCAN", "starting_structure": "a calculated one, made by putting other elements into a structure from the Materials Project or the Crystallography Open Database and relaxing it with the learned potential PET-OMat"}, "ground_state": {"method": "r²SCAN", "program": "our DFT code", "energy_above_hull_meV_per_atom": 6, "magnetic_order_without_4f_moments": "none"}, "notes_on_the_results": {"notes": ["Every transition is moved up by 0.77 eV, which makes the least direct gap 5.81 eV, as in HSE06. That is also its band gap.", "The transition across r²SCAN's least direct gap, at Γ, is weak: its Kane energy 2|p|²/m is 0.04 eV, as a mean over polarisations (0.06 across c and 0.00 along c). That is summed over the 2 transitions within about 0.03 eV of the lowest. The first transition at that point whose mean Kane energy is 1 eV or more lies 1.08 eV higher.", "Direct absorption that is under 1 per μm, but can still matter in a thick piece, begins at the least direct gap of 5.81 eV.", "Some polarisation reaches 1 per μm at 6.41 eV, and at 6.52 eV all of them do, a spread of 0.11 eV. By axis, it is first reached at 6.41 eV across c and 6.52 eV along c.", "Up to 13 eV, the mean ε₂, smoothed by 0.1 eV, has a peak of 8.9 at 8.8 eV.", "The onsets share the error of HSE06's gap. In our tests on crystals other than halides to which it gave 4 to 6 eV, HSE06 missed 14 measured band gaps by 0.4 eV on average, nearly always too narrow, and 28 edges of absorption by as much, either way."]}, "run_times": {"this_property": ["Our DFT code, HSE06 single point with band energies (6 atoms, 75 k-points, bands at 6 k-points): 49 s on 16 vCPUs (Intel Xeon).", "Our DFT code, r²SCAN single point with independent-particle optics, 2 runs (6 atoms, 128 k-points): 13 s (1 k-point for the optics, 25 empty bands) and 60 s (34 empty bands, k·p interpolation between the k-points) on 4 vCPUs (Intel Xeon).", "Together these used 18 vCPU-minutes."]}}